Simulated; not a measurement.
{"formula": "Li2Fe(HPO4)(PO4)", "space_group": "P2_1", "property": "effective masses", "method": {"name": "r²SCAN+U without spin–orbit coupling or phonons, as the bare bands' conductivity masses, averaged over each edge's carriers at 300 K", "program": "The DFT code and BoltzTraP2 26.3.1"}, "notes": ["A carrier's mass is the harmonic mean over directions.", "The distance to the next band is the least at one k-point, among the states within 0.1 eV of the edge.", "The moments are held in their order, which a real crystal may have lost at 300 K. Another order, even of nearly the same energy, can halve or double a heavy mass.", "Values are capped at 50 mₑ. A heavier mass is only rough, and the interpolation's noise can make it far too light.", "These masses can depend strongly on the U, and with the same U two codes differed by a quarter in one of our tests. Real carriers in such a crystal may hop as small polarons, which are left out.", "Coordinates of k are in the reciprocal axes of the conventional cell.", "The remaining notes are on the crystal's structure and ground state.", "In our tests on oxides, the gap in r²SCAN with a U missed measured ones by 0.5 eV on average, and was about as often too wide as too narrow.", "r²SCAN+U can choose the wrong magnetic order, or give one to a crystal that really has none."], "caution": "Some of these results are doubtful; see the notes after them.", "values": {"electron_mass_mₑ": "over 50", "electron_masses_by_direction_mₑ": {"along a": 35, "along b": "over 50", "normal to the ab plane": "over 50"}, "electron_density_of_states_mass_mₑ": 27, "effective_density_of_conduction_states_at_300_K_per_cm3": 3.5e+21, "conduction_bottom_at": "zone-boundary point k = (0.5, 0.5, −0.5)", "distance_to_the_next_conduction_band_of_its_spin_eV": 0.0, "hole_mass_mₑ": 4.1, "hole_masses_by_direction_mₑ": {"at 12° from [101]": 2.0, "at 13° from [10−1]": 7.2, "along b": 11}, "hole_density_of_states_mass_mₑ": 4.3, "effective_density_of_valence_states_at_300_K_per_cm3": 2.2e+20, "valence_top_at": "zone-boundary point k = (0, 0.5, 0)", "distance_to_the_next_valence_band_of_its_spin_eV": 0.06}, "structure": {"cell": {"a": 4.824, "b": 8, "c": 7.506, "beta": 104.22}, "sites": [["Li", "2a", 0.1299, 0, 0.0914], ["Li", "2a", 0.3542, 0.2644, 0.4101], ["Fe", "2a", 0.2481, 0.6322, 0.2549], ["H", "2a", 0.2822, 0.6473, 0.7641], ["P", "2a", 0.1188, 0.98, 0.4821], ["P", "2a", 0.3833, 0.2893, 0.0113], ["O", "2a", 0.0005, 0.5738, 0.6981], ["O", "2a", 0.1048, 0.4557, 0.4046], ["O", "2a", 0.1391, 0.1766, 0.91], ["O", "2a", 0.2364, 0.8094, 0.4403], ["O", "2a", 0.2662, 0.4554, 0.0614], ["O", "2a", 0.3659, 0.0873, 0.5945], ["O", "2a", 0.39, 0.8113, 0.0971], ["O", "2a", 0.4885, 0.6966, 0.8012]], "relaxed_in": "r²SCAN+U (U = 2.5 eV on Fe)", "starting_structure": "a calculated one from the Materials Project"}, "ground_state": {"method": "r²SCAN+U", "program": "dft", "energy_above_hull_meV_per_atom": 0, "magnetic_order": "antiferromagnetic"}, "notes_on_the_results": {"notes": ["Electrons, whose edge lies at the zone-boundary point k = (0.5, 0.5, −0.5): 34.9 mₑ along a, 200 along b and 370 normal to the ab plane, with a harmonic mean of 82. Their density-of-states mass, with all bands and valleys, is 27.1 mₑ. At the edge's own wavevector, the next band of its spin lies 0.05 eV higher. Among the states within 0.1 eV of the edge, that vertical distance falls to zero."], "on_the_method": {"known_error": "We have no test on magnets or on bands as narrow as its electrons' and holes', whose masses depend strongly on the functional and the U, and whose real carriers often hop as small polarons."}}, "run_times": {"this_property": ["r²SCAN+U single point with band energies, 5 runs (28 atoms, 144 k-points, spin-polarised): from 2.0 min (bands at 109 k-points) to 5.3 min (bands at 320 k-points) on 16 vCPUs, summing to 16 min.", "BoltzTraP2, band interpolation and Boltzmann transport (28 atoms, 16 bands, 518 irreducible k-points): 11 s on 4 vCPUs (AMD EPYC).", "Together these used 4.3 vCPU-hours."]}}